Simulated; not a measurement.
{"material": "amorphous B₅₀C₅₀ at 2.099 g/cm³", "nominal_atomic_percent": {"B": 50.0, "C": 50.0}, "how_its_cells_were_made": "Learned potentials (NEPs) cooled 6 melts of about 100 atoms (starting temperature 3000 to 3700 K) at 6.6 to 32 K/ps, at the stated density. Of several coolings of each, the amorphous one of lowest energy was annealed by the learned potential PET-MAD. The amorphous ones were 6 from NEP89. VASP, in r²SCAN+rVV10 without spin, then relaxed each glass's atoms at 0 K. Springs hindered gas molecules from forming while it was hot. The density is an input. So fast a quench leaves far more dangling bonds than a real film has, and the composition may really crystallise or unmix.", "cell": "Number 3 of 6. One cell's values scatter about the glass's.", "atoms_in_the_cell": {"B": 50, "C": 50}, "structure": {"method": "A learned potential's quench, last relaxed in r²SCAN+rVV10 by our DFT code.", "cubic_cell_side_angstrom": 9.665, "positions_angstrom": {"B": [[0.93, 8.75, 9.61], [1.8, 3.56, 4.82], [5.29, 3.77, 3.11], [4.4, 6.32, 4.43], [4.32, 5.79, 9.18], [3.62, 6.58, 1.96], [8.8, 7.0, 6.19], [9.0, 4.32, 3.94], [3.22, 3.55, 9.23], [3.06, 1.08, 7.54], [6.98, 2.09, 5.64], [1.18, 1.81, 9.3], [0.61, 6.72, 8.16], [1.44, 8.36, 2.74], [7.52, 1.23, 4.26], [3.66, 3.35, 2.27], [4.24, 8.2, 0.15], [0.91, 6.59, 1.57], [2.03, 9.64, 3.71], [3.42, 4.6, 6.78], [6.39, 2.49, 4.03], [5.77, 7.66, 2.48], [5.19, 1.46, 3.29], [5.87, 2.26, 0.93], [3.3, 6.49, 6.03], [5.52, 2.92, 5.37], [0.4, 0.12, 2.69], [8.85, 7.2, 3.26], [8.6, 0.42, 3.44], [5.51, 1.77, 6.7], [6.52, 7.72, 5.19], [1.89, 2.52, 7.2], [6.54, 7.04, 9.61], [1.58, 0.8, 6.28], [2.59, 9.5, 1.47], [3.9, 4.63, 3.88], [7.49, 8.86, 4.09], [7.01, 4.2, 5.67], [7.16, 6.27, 4.22], [1.13, 4.87, 5.98], [1.9, 3.81, 2.09], [5.21, 3.86, 7.55], [4.6, 9.64, 3.93], [2.61, 8.2, 7.77], [7.36, 2.48, 7.76], [2.22, 6.54, 0.49], [1.82, 6.48, 4.1], [9.33, 2.96, 6.08], [3.9, 1.2, 9.21], [4.22, 8.21, 1.92]], "C": [[2.28, 3.73, 6.36], [0.76, 6.98, 3.1], [9.07, 3.78, 2.49], [9.58, 1.2, 8.0], [5.91, 8.59, 3.92], [0.55, 6.49, 6.6], [1.76, 6.34, 5.63], [4.87, 2.43, 2.16], [2.56, 2.19, 8.73], [5.84, 2.51, 8.08], [0.49, 3.28, 1.73], [3.54, 5.59, 0.82], [9.2, 6.67, 0.88], [6.79, 3.89, 3.2], [4.24, 1.03, 6.49], [5.24, 1.93, 9.27], [0.31, 3.89, 5.0], [1.04, 9.23, 1.42], [0.2, 2.46, 0.62], [3.05, 4.15, 0.99], [1.86, 9.54, 7.51], [6.32, 7.48, 6.71], [9.02, 6.64, 9.14], [5.75, 6.95, 3.99], [3.26, 6.23, 3.43], [2.41, 0.52, 5.04], [8.16, 7.44, 4.73], [3.62, 9.52, 0.29], [3.8, 0.47, 5.24], [7.51, 4.77, 4.24], [3.27, 9.19, 2.84], [7.37, 2.64, 1.08], [5.1, 7.21, 8.96], [8.48, 2.2, 0.28], [6.84, 7.2, 1.45], [4.01, 4.54, 8.26], [8.4, 1.74, 8.61], [7.88, 3.19, 6.48], [7.58, 7.09, 7.25], [7.72, 6.85, 8.64], [0.79, 0.18, 8.5], [8.17, 7.0, 1.83], [1.8, 7.48, 8.97], [4.31, 5.14, 5.49], [3.79, 7.58, 6.97], [7.74, 3.46, 2.16], [5.12, 7.5, 7.48], [2.56, 3.77, 3.47], [5.48, 4.35, 6.09], [0.44, 1.78, 6.76]]}}, "density": {"method": "It's an input.", "g_per_cm3": 2.1}, "pressure": {"method": "The static pressure at that density, in r²SCAN+rVV10 by our DFT code.", "known_error": "It was within 1.5 GPa of VASP's in 19 films. It depends on the quench, and isn't a prediction of a deposited film's stress.", "gpa": -0.9}, "thermal_conductivity": {"method": "Calculated by the harmonic theory of Allen and Feldman, in r²SCAN+rVV10 without spin, by our plane-wave PAW DFT code. That relaxed the cell's atoms again at its volume, to 0.003 eV/Å, and found its force constants by perturbation theory, at 500 eV and the k-point (¼, ¼, ¼). They were interpolated to 4×4×4 wavevectors. The long-ranged forces of the Born charges are left out in this cell, where the filled and empty levels at that k-point, which may be a defect's, lie within 0.5 eV, and the levels there are smeared by 0.05 eV. A mode's diffusivity sums its couplings to the others by the heat flux, and we gave that sum's delta function a Gaussian's standard deviation of 2.3 meV, which is four spacings of the lower half of the modes. The modes have Bose–Einstein statistics, and the structure is frozen at every temperature. Anharmonicity, the long free paths of sound waves, any electrons' heat and a film's interfaces are left out.", "known_error": "It failed its check, and can read far too low. For 17 films of silicon nitride, silicon and carbon at room temperature, it gave a median 0.7 of the measured value, and 0.4 to 1.0 for eight in ten. It told them apart no better than one constant does. Hydrogenated silicon came out at a third of the measured value, and a bulk diamond-like carbon at under a tenth. Three carbon films read 0.8 to 1.5 at room temperature, and 0.4 to 0.9 at 100 K.", "cautions": ["Some of these results are doubtful; see the notes after them."], "at_300_k_w_per_m_k": 1.67, "along_x_y_and_z_at_300_k_w_per_m_k": [1.95, 0.87, 2.2], "by_temperature_w_per_m_k": {"100 K": 0.461, "150 K": 0.819, "200 K": 1.16, "250 K": 1.44, "300 K": 1.67, "400 K": 2.0, "500 K": 2.21, "600 K": 2.34}, "notes_on_the_results": {"cautions": ["In this cell, halving or doubling the Gaussian changes the value at 100 K by 18%."]}}, "run_times": ["r²SCAN+rVV10 relaxation, perturbation theory and Allen–Feldman sums in our DFT code (100 atoms): 470 s on 16 vCPUs (AMD EPYC)."]}